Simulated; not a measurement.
{"formula": "Sc5HfN6", "space_group": "C2/m", "property": "plasma frequency and Fermi velocity", "method": {"name": "r²SCAN", "program": "The DFT code and BoltzTraP2 26.3.1", "known_error": "In our tests on 28 metals, its plasma frequencies missed the measured ones by 13% in the median and were mostly too high, most of all in the magnets Fe and FeSn, at 1.7 and 2.6 times the measured."}, "notes": ["BoltzTraP2 interpolated the bands from 476 irreducible k-points. The sums over the Fermi surface are at 300 K, without spin–orbit coupling. The plasma frequency is Drude's, unscreened. All electrons are taken to have one mean free path λ, which isn't calculated. Correlations that make electrons heavier are left out."], "values": {"plasma_frequency_eV": 4.23, "rms_fermi_velocity_1e5_m_per_s": 7.86, "resistivity_times_mean_free_path_1e-16_ohm_m2": 21.9, "lowest_plasma_frequency_eV": 4.13, "highest_plasma_frequency_eV": 4.4, "resistivity_times_mean_free_path_along_best_axis_1e-16_ohm_m2": 20.2, "resistivity_times_mean_free_path_along_worst_axis_1e-16_ohm_m2": 22.9}, "structure": {"cell": {"a": 5.51, "b": 9.543, "c": 5.509, "beta": 109.48}, "sites": [["Sc", "2a", 0, 0, 0], ["Sc", "4g", 0, 0.3322, 0], ["Sc", "4h", 0, 0.1663, 0.5], ["Hf", "2d", 0, 0.5, 0.5], ["N", "4i", 0.2535, 0, 0.7471], ["N", "8j", 0.247, 0.3354, 0.7477]], "relaxed_in": "r²SCAN", "starting_structure": "a calculated one from the Alexandria database"}, "ground_state": {"method": "r²SCAN", "program": "dft", "energy_above_hull_meV_per_atom": 0, "magnetic_order": "none"}, "notes_on_the_results": {"notes": ["The plasma frequency is 4.40 eV at 17° from the normal to the bc plane, 4.15 at 17° from c and 4.13 along b, with a root mean square of 4.23.", "The resistivity times λ is 20.2 × 10⁻¹⁶ Ω m² at 11° from the normal to the bc plane, 22.8 along b and 22.9 at 11° from c, with a harmonic mean of 21.9."]}, "run_times": {"this_property": ["r²SCAN single point with band energies, 3 runs (12 atoms, 288 k-points): from 12 s (bands at 476 k-points) to 14 s (bands at 165 k-points) on 16 vCPUs (AMD EPYC), summing to 38 s.", "BoltzTraP2, band interpolation and Boltzmann transport, 2 runs (12 atoms, 3 bands): 7 s (165 irreducible k-points) and 8 s (476 irreducible k-points) on 4 vCPUs (AMD EPYC).", "Together these used 11 vCPU-minutes."]}}